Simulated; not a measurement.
{"formula": "ZrSnBr6", "space_group": "C2/m", "property": "effective masses", "method": {"name": "r²SCAN+rVV10 without spin–orbit coupling or phonons, as the bare bands' conductivity masses, averaged over each edge's carriers at 300 K", "program": "The DFT code and BoltzTraP2 26.3.1", "known_error": "In our tests against HSE06 with spin–orbit coupling, r²SCAN's mean masses were 8% off for the electrons of 12 semiconductors and 13% off for the holes of nine, which were mostly too light."}, "notes": ["A carrier's mass is the harmonic mean over directions.", "The distance to the next band is the least at one k-point, among the states within 0.1 eV of the edge.", "Spin–orbit coupling on its heavy atoms can change the masses markedly.", "Coordinates of k are in the reciprocal axes of the conventional cell.", "The remaining notes are on the crystal's structure and ground state.", "The gap of a halide in r²SCAN+rVV10 is typically 25 to 35% too narrow, by our tests."], "caution": "Some of these results are doubtful; see the notes after them.", "structure": {"cell": {"a": 6.963, "b": 11.431, "c": 6.874, "beta": 107.03}, "sites": [["Zr", "2a", 0, 0, 0], ["Sn", "2d", 0, 0.5, 0.5], ["Br", "4i", 0.2482, 0, 0.7781], ["Br", "8j", 0.2173, 0.1637, 0.2353]], "relaxed_in": "r²SCAN+rVV10", "starting_structure": "a calculated one from the Alexandria database"}, "values": {"electron_mass_mₑ": 1.4, "electron_masses_by_direction_mₑ": {"at 2° from [101]": 0.55, "at 3° from [10−1]": 5.5, "along b": 8.6}, "electron_mass_within_layers_mₑ": 1.0, "electron_density_of_states_mass_mₑ": 3.1, "effective_density_of_conduction_states_at_300_K_per_cm3": 1.4e+20, "conduction_bottom_at": "zone-boundary point k = (0, 1, 0.5)", "distance_to_the_next_conduction_band_eV": 0.13, "hole_mass_mₑ": 0.47, "hole_masses_by_direction_mₑ": {"at 2° from [101]": 0.25, "at 2° from [10−1]": 0.46, "along b": 10}, "hole_mass_within_layers_mₑ": 0.32, "hole_density_of_states_mass_mₑ": 1.8, "effective_density_of_valence_states_at_300_K_per_cm3": 6e+19, "valence_top_at": "zone-boundary point k = (0, 0, 0.5)", "distance_to_the_next_valence_band_eV": 0.98}, "ground_state": {"method": "r²SCAN+rVV10", "program": "dft", "energy_above_hull_meV_per_atom": 30, "magnetic_order": "none"}, "notes_on_the_results": {"notes": ["HSE06 puts the valence top at zone-boundary point k = (0.5, 0.5, 0), so the holes' masses may differ from these."]}, "run_times": {"this_property": ["r²SCAN+rVV10 single point with band energies (8 atoms, 32 k-points, bands at 64 k-points): 11 s on 4 vCPUs (AMD EPYC).", "r²SCAN+rVV10 single point with band energies, 5 runs (8 atoms, 32 k-points): from 8 s (bands at 287 k-points) to 11 s (bands at 320 k-points) on 16 vCPUs, summing to 47 s.", "BoltzTraP2, band interpolation and Boltzmann transport (8 atoms, 4 bands, 733 irreducible k-points): 26 s on 4 vCPUs (Intel Xeon).", "Together these used 15 vCPU-minutes."]}}